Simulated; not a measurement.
{"formula": "C2H8N6O2", "space_group": "Pna2_1", "property": "band gap", "method": {"name": "HSE06, without phonons or spin–orbit coupling, but for the values that name the coupling", "program": "dft", "known_error": "In our tests on crystals of molecules or rare-gas atoms, HSE06's gap was 2 to 4.6 eV narrower than our G₀W₀'s and 3.8 narrower than one measured band gap, though 0.3 above one edge of absorption."}, "notes": ["HSE06's band edges were sought on its k-mesh, at points where the ground state's bands lie at or near their edges, and where its own levels pointed to a narrower gap. So a place that symmetry doesn't fix is usually taken from those bands, and is only rough.", "Coordinates of k are in the reciprocal axes of the conventional cell."], "values": {"band_gap_eV": 6.75, "gap_type": "indirect", "valence_top_at": "zone-boundary point k = (0.5, 0.5, 0)", "conduction_bottom_at": "near k = (0.2, 0, 0)", "least_direct_gap_eV": 6.85, "least_direct_gap_at": "near k = (0.3, 0, 0)", "band_gap_with_spin_orbit_eV": 6.75}, "structure": {"cell": {"a": 9.244, "b": 4.517, "c": 14.101}, "sites": [["C", "4a", 0.0081, 0.0699, 0], ["C", "4a", 0.213, 0.5591, 0.3475], ["H", "4a", 0.0115, 0.6542, 0.6699], ["H", "4a", 0.0152, 0.743, 0.8983], ["H", "4a", 0.059, 0.4392, 0.5844], ["H", "4a", 0.0972, 0.2688, 0.8083], ["H", "4a", 0.1977, 0.288, 0.0357], ["H", "4a", 0.1676, 0.0611, 0.2495], ["H", "4a", 0.1761, 0.7726, 0.179], ["H", "4a", 0.2202, 0.2444, 0.453], ["O", "4a", 0.0807, 0.5248, 0.3333], ["O", "4a", 0.1237, 0.9656, 0.5156], ["N", "4a", 0.0291, 0.4612, 0.1139], ["N", "4a", 0.0736, 0.9095, 0.9302], ["N", "4a", 0.0898, 0.2651, 0.0478], ["N", "4a", 0.2043, 0.2399, 0.7948], ["N", "4a", 0.2217, 0.9089, 0.9198], ["N", "4a", 0.2369, 0.9104, 0.2208]], "relaxed_in": "r²SCAN+rVV10", "starting_structure": "a measured one from the Crystallography Open Database"}, "ground_state": {"method": "r²SCAN+rVV10", "program": "dft", "energy_above_hull_meV_per_atom": 208, "band_gap_eV": 5.54, "magnetic_order": "none"}, "notes_on_the_results": {"notes": ["Spin–orbit coupling doesn't change the gap in r²SCAN on this structure, and so is taken not to change HSE06's."]}, "run_times": {"this_property": ["HSE06 single point with band energies (72 atoms, 8 k-points, bands at 7 k-points): 36 s on 16 vCPUs (AMD EPYC).", "r²SCAN single point (72 atoms, 16 k-points): 28 s on 4 vCPUs (Intel Xeon).", "r²SCAN single point (72 atoms, 72 k-points): 26 s on 16 vCPUs (AMD EPYC).", "r²SCAN single point with band energies, 2 runs (72 atoms, 16 k-points): 53 s (bands at 88 k-points) and 54 s (bands at 75 k-points) on 16 vCPUs.", "r²SCAN+SOC single point with band energies (72 atoms, 16 k-points, with a search for the band edges over many further k-points): 2.9 min on 16 vCPUs (AMD EPYC).", "Together these used 93 vCPU-minutes.", "Of these, the runs added for a study of the band edges with spin–orbit coupling (methods run: r²SCAN, r²SCAN+SOC) used 83 vCPU-minutes.", "A calculation may also rest on runs that weren't added for it."]}}